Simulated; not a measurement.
{"formula": "Ta2VW5", "space_group": "I4/mmm", "property": "optical response and colour of a metal", "method": {"name": "r²SCAN", "program": "dft", "known_error": "In our tests on 21 metals, its reflectance near 633 nm missed the measured one by 4 percentage points in the median, but by 19 to 28 in copper, TiN and AuAl₂, and in an earlier test by 38 in VN."}, "notes": ["The spectrum is that of independent particles, without local fields or spin–orbit coupling. The free electrons' damping isn't calculated, but taken as 0.1 eV. The transitions between bands are smeared by 0.1 eV, and their lifetimes, which would smooth peaks and dips, are left out.", "A reflectance is a flat surface's at normal incidence, and the colour is that of its mirror reflection in daylight. They and ε are means over polarisations. The film is free-standing and has that mean ε, and the sunlight is AM1.5G. The sphere is far smaller than the wavelength, and a value for a range is a mean over photon energy.", "The lowest plasmon is taken as the first energy at which ε₁ rises through zero with an ε₂ under 2, or under 5 if that zero is sharp."], "structure": {"cell": {"a": 6.347, "c": 6.355}, "sites": [["Ta", "4c", 0, 0.5, 0], ["V", "2a", 0, 0, 0], ["W", "2b", 0, 0, 0.5], ["W", "8f", 0.25, 0.25, 0.25]], "relaxed_in": "r²SCAN", "starting_structure": "a calculated one from the Alexandria database"}, "values": {"unscreened_plasma_energy_of_free_electrons_eV": 7.16, "polarisation_of_plasmon_and_onset": "none, as they are those of the mean ε", "lowest_plasmon_eV": null, "interband_onset_eV": null, "reflectance_percent": {"450 nm": 55, "550 nm": 55, "633 nm": 57, "650 nm": 58}, "permittivity_at_633_nm": {"ε1": -1.8, "ε2": 23}, "interband_ε2": {"0.5 eV": 47, "0.75 eV": 30, "1 eV": 26, "1.25 eV": 27, "1.5 eV": 27, "2 eV": 22, "3 eV": 18, "5 eV": 22}, "plasmonic_quality_−ε1/ε2_at_633_nm": 0.08, "colour_CIELAB": {"L*": 79, "a*": 2, "b*": 1, "C*": 2}, "sunlight_absorbed_by_an_opaque_piece_percent": 36, "daylight_through_a_10_nm_film_percent": 20, "width_of_hyperbolic_range_eV": 0.0, "absorption_of_a_small_sphere_in_water_um2_per_um3": {"400 to 700 nm": 12, "700 to 1350 nm": 4.5}, "mean_interband_ε2_from_800_to_2500_nm": 30}, "ground_state": {"method": "r²SCAN", "program": "dft", "energy_above_hull_meV_per_atom": 49, "magnetic_order": "none"}, "notes_on_the_results": {"notes": ["The free electrons' plasma energy is 7.16 eV (7.1 across c and 7.2 along c). The mean ε₁ first rises through zero at 2.20 eV, but with an ε₂ of 22 that is too damped to count as a plasmon. The mean ε has no plasmon up to 24 eV.", "Up to 8 eV, the mean ε₂ of the transitions between bands has a local peak of 23 at 4.9 eV. It is already over 1 at 0.3 eV, the lowest energy that is looked at, so no onset is given.", "Between 0.5 and 5 eV, a small sphere of it in water absorbs with its most prominent peak at 4.00 eV, where its cross-section for each volume is 24 μm² per μm³ and ε is 3.3 + 14i. The sphere's plasmon needs ε₁ near −3.5 and a small ε₂.", "From 2.91 eV to 3.21 eV, ε₁ is negative for one polarisation and positive for another, and that is the widest of several such stretches. But to count as hyperbolic it has to be larger in size than ε₂ in both, and no such range is 0.05 eV wide. Within that stretch it comes nearest at 3.17 eV, where ε is 0.37 + 17i across c and −0.41 + 17i along c."]}, "run_times": {"this_property": ["r²SCAN single point with independent-particle optics (8 atoms, 8×8×8 k-mesh, 135 bands, k·p interpolation between the k-points): 1.8 min on 4 vCPUs (AMD EPYC)."]}}